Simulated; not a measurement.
{"formula": "CuTaN2", "space_group": "R-3m", "property": "relaxed structure and formation energy", "method": {"name": "r²SCAN", "program": "dft", "known_error": "On compounds other than oxides and halides in our tests, it missed measured formation enthalpies by 0.06 eV per atom and volumes by 1.6% on average. Its competing phases and elements may have used any of our builds. Put on one zero, their energies agreed within 0.13 meV per atom in nine of ten, but about one magnetic run in fifty ended in another state."}, "notes": ["A learned potential took the relaxation's first steps, and DFT finished it. No distortion of lower symmetry was looked for, except any that an order of spins or orbitals brings, so the crystal may be unstable against one.", "The values with spin–orbit coupling rest on a further run, with no atom moved. All the others leave it out.", "The hull is built from a list of measured and predicted phases of these elements, in the same method. Most of those were relaxed by a learned potential and then loosely by DFT, which in a few left the potential's cell as it was.", "In our tests the cohesive energies of 22 transition metals missed by 0.4 eV per atom on average, and a compound carries its elements' errors in proportion.", "The formation energy is relative to fcc Cu, bcc Ta and N₂ molecules."], "values": {"formation_energy_eV_per_atom": -0.702, "energy_above_hull_meV_per_atom": 149, "cohesive_energy_eV_per_atom": 6.06, "band_gap_eV": 0.75, "gap_is_direct": false, "least_direct_gap_eV": 0.99, "density_g_per_cm3": 9.15, "volume_Å3_per_atom": 12.37, "magnetic_order": "none", "formation_energy_with_spin_orbit_eV_per_atom": -0.698, "band_gap_with_spin_orbit_eV": 0.68, "least_direct_gap_with_spin_orbit_eV": 0.97, "dimensions_of_bonding": 3, "is_polar": false, "nearest_neighbours_Å": {"Cu–N": 1.85, "Ta–N": 2.1}, "neighbours": {"Cu": "2 N at 1.85 Å (180° apart)", "Ta": "6 N at 2.10 Å and 6 Ta at 3.14 Å [TaN₆ octahedron, angles 83 to 97°]", "N": "1 Cu at 1.85 Å and 3 Ta at 2.10 Å"}, "shortest_distances_of_other_pairs_Å": {"Cu–Cu": 3.14, "Cu–Ta": 3.42}, "lowest_mixture_of_other_formulas": [{"formula": "Ta3N5", "space_group": "Cmcm", "share_of_atoms": 0.667, "formation_energy_eV_per_atom": -1.274, "structure_is_from": "the Materials Project"}, {"formula": "Cu", "share_of_atoms": 0.25}, {"formula": "N2", "space_group": "Pa-3", "share_of_atoms": 0.083, "formation_energy_eV_per_atom": -0.016, "structure_is_from": "the Materials Project"}], "energy_above_that_mixture_meV_per_atom": 149}, "measured": ["Measured: band gap 1.5 eV (delafossite, powder, diffuse reflectance).", "Measured: optical gap 1.5 eV (powder, diffuse reflectance).", "Measured: volume 12.38 Å³/atom (293 K, diffraction)."], "structure": {"cell": {"a": 3.139, "c": 17.389}, "sites": [["Cu", "3a", 0, 0, 0], ["Ta", "3b", 0, 0, 0.5], ["N", "6c", 0, 0, 0.1061]], "relaxed_in": "r²SCAN", "before_relaxation": {"source": "a calculated one from the Materials Project", "space_group": "R-3m", "cell": {"a": 3.153, "c": 17.545}, "sites": [["Cu", "3a", 0, 0, 0], ["Ta", "3b", 0, 0, 0.5], ["N", "6c", 0, 0, 0.1059]]}}, "notes_on_the_results": {"notes": ["Through its 6 N, Ta shares edges with 6 Ta. That count leaves out Cu.", "Another structure of this formula, one from the Materials Project in space group Cm, lies 67 meV per atom above the crystal.", "The relaxed crystal is itself among the listed phases, one from the Materials Project, and the Materials Project or the COD lists a sample in its space group.", "No moments survive from a start with parallel spins.", "The band gap is indirect, from the zone-boundary point k = (0, 0, 1.5) to the zone-boundary point k = (0.5, 0, 0.5). The least direct gap lies at the zone-boundary point k = (0.5, 0, 0.5). Here k is in the reciprocal axes of the conventional cell.", "At its size, the gap in r²SCAN is typically 20 to 40% too narrow, by our tests, and can be under half the real one."]}, "run_times": {"relaxation_and_ground_state": ["r²SCAN single point, 3 runs (4 atoms): from 5 s (256 k-points, spin-polarised) to 5 s (256 k-points) on 4 vCPUs (AMD EPYC), summing to 15 s.", "r²SCAN relaxation (4 atoms, 400 k-points, 6 steps): 7 s on 4 vCPUs (AMD EPYC).", "r²SCAN single point with band energies, 3 runs (4 atoms, 500 k-points): from 4 s (bands at 27 k-points) to 6 s (bands at 300 k-points) on 4 vCPUs (AMD EPYC), summing to 14 s.", "r²SCAN+SOC single point with band energies (4 atoms, 256 k-points, bands at 9 k-points): 7 s on 4 vCPUs (AMD EPYC).", "Together these used 2.9 vCPU-minutes."]}}